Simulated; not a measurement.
{"formula": "Y5Ir4Zn", "space_group": "P4/mmm", "property": "a calculation that gave no result", "of": {"calculation": "magnetocrystalline anisotropy", "settings": {"functional": "r2SCAN", "self-consistent": false}}, "method": {"name": "magnetocrystalline anisotropy, for the crystal as relaxed in r²SCAN", "program": "dft"}, "caution": "The crystal's structure or ground state is in some doubt; see the notes after the results.", "structure": {"cell": {"a": 3.437, "c": 17.317}, "sites": [["Y", "1a", 0, 0, 0], ["Y", "2g", 0, 0, 0.1959], ["Y", "2g", 0, 0, 0.3913], ["Ir", "2h", 0.5, 0.5, 0.0987], ["Ir", "2h", 0.5, 0.5, 0.2968], ["Zn", "1d", 0.5, 0.5, 0.5]], "relaxed_in": "r²SCAN", "starting_structure": "a calculated one from the Alexandria database"}, "ground_state": {"method": "r²SCAN", "program": "dft", "energy_above_hull_meV_per_atom": 54, "magnetic_order": "antiferromagnetic", "kind_of_order_is_decided_in_this_method": false}, "notes_on_the_results": {"notes": ["The anisotropy is not settled, since its moments vanish in this functional.", "The remaining notes are on the crystal's structure and ground state.", "The magnetic order is undecided, since the lowest states are too close to rank with confidence. DFT often gives a metal weak moments that the real one lacks, so this one's may not be real."]}, "run_times": {"this_calculation": ["r²SCAN single point with force-theorem magnetic anisotropy, stopped by an error, 3 runs (10 atoms, 363 k-points, spin-polarised): 71 s to 3.6 min each on 16 vCPUs, summing to 6.7 min."]}}